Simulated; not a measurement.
{"fragment": "Al(Me-amd)", "formula": "AlC4H9N2", "abbreviations": {"Me-amd": "N,N'-dimethylacetamidinate, C4H9N2"}, "face": "Al₃Sc(111)", "about": "Part of a network of reactions for the thermal atomic layer deposition of Al3Sc on itself. The slab was cut from the crystal at rev-vdW-DF2's lattice (a = 4.094 Å), and is 7.3 Å thick, with its lowest 50% of atoms held and Al and Sc outermost. In rev-vdW-DF2 it had the lowest surface energy of 9 endings of 5 low-index faces that aren't polar, each in its smallest cell, at chemical potentials midway between those of the film's equilibria with its two neighbouring solids. In rev-vdW-DF2's tests of this slab with Cl, CO and an adatom, a finer k-mesh than the energies' moved an energy of adsorption by up to 0.03 eV (2.3%), a wider cell (where the site was the same) by 0.04 eV (2.8%), and more held layers by 0.11 eV (7.6%), where the percentages are of those energies' mean size.", "method": "Plane-wave PAW DFT. rev-vdW-DF2 made the structures and vibrations, from starts that learned potentials proposed, and r²SCAN+rVV10, optB88-vdW and RPBE are single points on those structures. optB88-vdW is close kin to rev-vdW-DF2, so their agreement shows little, and RPBE has no dispersion, so it binds large fragments too weakly. A star marks what is adsorbed. Each fragment is alone in its cell on a clean face, where a film that grows is crowded and rough. Energies are electronic, with no zero-point energy unless they say so. The slab is Al48Sc16, with its lowest 32 atoms held, in a cell of 1.16 nm² by 27.5 Å, with a dipole correction. Its k-mesh is 2×2 shifted for structures and 3×3 shifted for energies, which are extrapolated from a Gaussian smearing of 0.2 eV. Each energy had a search for lower electronic states. rev-vdW-DF2's also tested for a magnet, and the other methods have spin only where it found one. Free molecules and solids were relaxed in rev-vdW-DF2 too, in cells and meshes of their own, and each method has one cutoff for them and the slab. Atoms count as bonded within 1.22 times the sum of their covalent radii plus 0.1 Å, and hollows of different stacking aren't told apart. Wavenumbers are with the slab held still, so by the reduced mass the stretch of a bond to one of its atoms is too low, by up to about half where that atom is much the lighter.", "search": "The learned potential PET-MAD relaxed 112 starts, which were made by docking it at random sites. It then tried 96 changes to the lowest. Another learned potential relaxed 144 more starts. DFT relaxed 5 of the proposed structures.", "known_errors": ["Against 9 binding energies of H, O and small molecules on Ru, Rh and Ir, derived from measurements, the mean absolute error was 0.33 eV (29% of the mean size) in rev-vdW-DF2, 0.49 (43%) in r²SCAN+rVV10, 0.33 (29%) in optB88-vdW and 0.29 (25%) in RPBE. In rev-vdW-DF2, all of them were too strong. RPBE's error is mostly that of NH₃ and two alkanes, which it binds too weakly or not at all. In rev-vdW-DF2, 7 differences between them of over 0.2 eV (0.61 on average) were 25% off, and 100% had the right sign. So rev-vdW-DF2 missed our pass mark (0.2 eV and 25%, with differences under 50% off and 85% right in sign). Trends between faces are barely tested. No measured case had a halogen, a precursor or a large ligand, or was on Mo or a compound.", "In all 26 whole reactions that were checked against tabulated enthalpies (of metal halides, carbonyls and RuO₄), all four methods put the way from the gaseous precursor to the film too far uphill, by a mean 1.6 to 1.9 eV a molecule (47% to 57% of the mean size). Their spread doesn't show this error, and how it's shared among the steps is unknown.", "A random 75 early fragments were searched again, about three times as hard and from another seed. In rev-vdW-DF2 that found a state over 0.1 eV lower (3% of a mean formation energy) in 6 of them, by at most 0.8 eV. The larger ones among them had had about 50 to 65 starts on PET-MAD, where later ones have 112."], "formation_energy_eV": {"reaction": "Al(solid) + 4 CH4(g) + 2 NH3(g) → Al(Me-amd)* + 6.5 H2(g)", "rev-vdW-DF2": 2.88, "r²SCAN+rVV10": 3.32, "optB88-vdW": 2.62, "RPBE": 4.53, "range": "1.91 eV, 57% of their mean size (0.70 eV without RPBE)", "signs": "agree"}, "in_rev-vdW-DF2": {"bonded": "Al to 3 Al and 1 Sc; N to 1 Sc", "bonds_to_the_slab_Å": {"Al1–Al(s)": [2.52, 2.53, 2.55], "Al1–Sc(s)": [3.25], "N6–Sc(s)": [2.26]}, "own_bonds_Å": {"C2–N6": 1.47, "N6–C7": 1.33, "C7–C8": 1.51, "Al1–N12": 1.88, "C7–N12": 1.35, "N12–C13": 1.46}, "bader_charge_e": "not given, as its basins were doubtful", "work_function_eV": {"clean": 4.43, "with_it": 3.24}, "d_band_centre_of_the_bonded_atoms_when_clean_eV": 1.95, "largest_move_of_a_slab_atom_Å": 0.56, "wavenumbers_cm-1": "39 59 81 84 114 146 159 175 214 223 232 272 300 324 408 447 519 571 638 829 962 1004 1023 1063 1090 1108 1135 1158 1347 1367 1387 1406 1411 1435 1437 1451 1458 1468 1500 2876 2913 2923 2949 2961 2967 2991 3004 3086", "poses_and_their_eV_above_it_on_the_structures_mesh": [["Al to 3 Al and 1 Sc; N to 1 Sc", 0.0], ["Al to 3 Al", 0.03], ["Al to 3 Al and 1 Sc; N to 1 Sc", 0.13]], "structure_Å": "Al1 0.00 0.00 1.37; C2 -0.01 4.17 3.07; H3 -0.90 4.40 3.68; H4 -0.04 4.87 2.21; H5 0.90 4.42 3.64; N6 -0.01 2.79 2.58; C7 0.00 1.84 3.51; C8 0.01 2.23 4.97; H9 0.87 2.87 5.19; H10 0.04 1.37 5.64; H11 -0.89 2.82 5.21; N12 0.00 0.54 3.17; C13 0.00 -0.51 4.19; H14 -0.01 -1.49 3.68; H15 0.90 -0.48 4.83; H16 -0.89 -0.47 4.84; Sc(s) -0.01 3.09 0.34; Al(s) -0.02 -2.10 -0.07; Al(s) -1.78 0.87 -0.21; Al(s) 1.75 0.88 -0.22"}, "run_times": ["a search for a fragment's poses with the learned potential PET-MAD (80 atoms): 1,024 s on 16 vCPUs (AMD EPYC).", "relaxations with a learned potential, and not DFT (80 atoms): 29 s on one shared H100.", "rev-vdW-DF2 relaxation of a slab, 6 runs (64 to 80 atoms): 17 to 323 s each on 16 vCPUs (AMD EPYC, Intel Xeon).", "rev-vdW-DF2 single point on a slab, with a search for lower electronic states, 4 runs (64 to 80 atoms): 16 to 271 s each on 16 vCPUs (AMD EPYC).", "r²SCAN+rVV10 single point on a slab, with a search for lower electronic states, 2 runs (64 to 80 atoms): 87 to 174 s each on 16 vCPUs (AMD EPYC).", "optB88-vdW single point on a slab, with a search for lower electronic states, 2 runs (64 to 80 atoms): 23 to 44 s each on 16 vCPUs (AMD EPYC).", "RPBE single point on a slab, with a search for lower electronic states, 2 runs (64 to 80 atoms): 19 to 35 s each on 16 vCPUs (AMD EPYC).", "rev-vdW-DF2 force constants of an adsorbate by finite differences in the DFT code, 3 runs (80 atoms): 301 to 389 s each on 16 vCPUs (AMD EPYC)."]}